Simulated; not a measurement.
{"pair": "H–Co", "atomic_numbers": [1, 27], "series": ["Short-range repulsion between H and another atom", "Short-range repulsion between Co and another atom"], "about": "The energy of two neutral atoms as they're pushed together, over that of the separate atoms in the same method. It sets how an ion scatters and slows in plasma etching, sputtering and implantation. Each value is that of the lowest electronic state found with the nuclei at rest. A real collision can be too fast to stay in that state, and can eject electrons, and in a solid the neighbours change the last few eV.", "method": "All-electron calculations in PySCF, spin-unrestricted, with scalar relativity (spin-free X2C), Gaussian nuclei, density fitting and no spin–orbit coupling. The basis is Dyall's uncontracted all-electron triple-zeta one, to which we added even-tempered diffuse functions, and d and f functions in its gaps. It has no counterpoise correction. Of the functionals, r²SCAN is the main one, and only ωB97M-V has a term for dispersion.", "search": "At each distance r²SCAN searched the spins and the numbers of filled σ, π, δ and φ orbitals, in the like double-zeta basis, with real orbitals and the symmetry C2v. It moved one electron at a time, tried the neighbouring distances' configurations and orbitals, and tried opposite spins on the two atoms. The other methods ranked up to twelve of its configurations within 2 eV of its lowest, in that basis. Its own lowest few and each of theirs were then run in the triple-zeta basis, where each method gives its lowest. They all start from r²SCAN's orbitals, so they can miss a state that it puts higher or lacks, as where Hartree–Fock would part the two spins further, or slide into another of the same symmetry. No solution's stability was tested, so one may be a saddle point, and too high. For each free atom, up to eight within 2 eV were run in every method. A d-block atom was also run from every high-spin filling of its s and d orbitals, and of their hybrids. Under about 100 eV, Hartree–Fock then made a like search of its own for the pair, and gives the lower of its two results. MP2 and CCSD(T) weren't run on that search's states.", "correlated_methods": "CCSD(T) is unrestricted MP2 in the triple-zeta basis, plus the difference between CCSD(T) and MP2 in the double-zeta one, without its highest empty orbitals. For the pair it's the lowest over the configurations that are lowest in r²SCAN, ωB97M-V or MP2. A run with an amplitude over 0.6 has broken down, and isn't counted, for the pair or for an atom. CCSD(T) also needs the same Hartree–Fock determinant in both bases. So under 100 eV it isn't given where a jump in the difference between their MP2 correlation energies suggests otherwise, as at about 0.2% of points. MP2 and CCSD(T) correlate all 28 electrons.", "formulas": "ZBL, Kr–C and Molière aren't calculations of this pair. They're the general screened Coulomb formulas that simulators of sputtering and implantation use, with the last two on Firsov's screening length, as in SDTrimSP's manual (Mutzke et al., report IPP 2019-02).", "numerical_checks": "A sample of 89 pairs was searched again, about twice as widely. Atoms with open d shells are the hardest to search, and there is one such atom in 39 of those pairs, and two in 14. Of the sample's 1845 distances, the second search was over 0.05 eV lower at 5 (at worst by 0.08 eV, for Mg–La at 2.2 Å, or 4% of its energy of 2.11 eV), and the first at 4 (at worst by 0.12 eV, for Br–Zr at 2 Å, or 7.1% of its energy of -1.67 eV). At 24 test geometries of 12 pairs, a much finer grid, exact integrals on the same density, and dropping fewer nearly dependent functions each moved r²SCAN's repulsion by at most 0.004 eV, and at most 0.7%.", "lab_check": "This sort of pair hasn't been checked against measurements, which we have only for pairs of noble gases. Pairs of noble gases missed our check against 26 curves of 14 pairs, which were fitted to the scattering of fast beams between 1954 and 1974, and mostly come from one review (Leonas, Sov. Phys. Usp. 15, 266 (1973)). At the middles of those curves, from 0.4 to 78 eV, r²SCAN's closest approach is off by a mean 5.4% (the mark was 5%, the signed mean is +3.7% and the worst 13%), CCSD(T)'s by 5.4% and the ZBL formula's by 9.7%. In its changes between pairs, of a mean 0.61 Å, r²SCAN is off by 21% (the mark was a third), with the right sign in 219 of the 222 over 0.1 Å.", "doubts": ["CCSD(T) puts the free Co atom's configuration that is lowest in r²SCAN 0.6 eV over another. So the two methods' curves end in unlike atoms, and r²SCAN's last few eV are less sure, as are the formulas' errors against them.", "Some of these results are doubtful; see the notes after them."], "free_atoms_in_r²SCAN": {"H": {"spin": 1, "highest_filled_level_eV": -8.03}, "Co": {"spin": 3, "highest_filled_level_eV": -4.22}}, "energies_eV": [{"distance_Å": 0.05, "r²SCAN": 5398.6, "LDA": 5397.8, "PBE0": 5398.7, "ωB97M-V": 5399.3, "Hartree–Fock": 5402.2, "MP2": 5398.0, "CCSD(T)": 5399.2, "ZBL": 5486.4, "Kr–C": 5579.5, "Molière": 5308.9}, {"distance_Å": 0.07, "r²SCAN": 3412.7, "LDA": 3411.8, "PBE0": 3412.7, "ωB97M-V": 3413.2, "Hartree–Fock": 3416.3, "MP2": 3411.9, "CCSD(T)": 3413.1, "ZBL": 3478.3, "Kr–C": 3539.1, "Molière": 3366.5}, {"distance_Å": 0.1, "r²SCAN": 2018.2, "LDA": 2017.1, "PBE0": 2018.2, "ωB97M-V": 2018.6, "Hartree–Fock": 2021.8, "MP2": 2017.3, "CCSD(T)": 2018.5, "ZBL": 2066.2, "Kr–C": 2099.9, "Molière": 2002.8}, {"distance_Å": 0.125, "r²SCAN": 1423.0, "LDA": 1421.7, "PBE0": 1422.9, "ωB97M-V": 1423.3, "Hartree–Fock": 1426.8, "MP2": 1422.1, "CCSD(T)": 1423.3, "ZBL": 1456.4, "Kr–C": 1478.8, "Molière": 1413.3}, {"distance_Å": 0.15, "r²SCAN": 1054.1, "LDA": 1052.7, "PBE0": 1054.1, "ωB97M-V": 1054.5, "Hartree–Fock": 1058.0, "MP2": 1053.3, "CCSD(T)": 1054.5, "ZBL": 1076.8, "Kr–C": 1093.4, "Molière": 1046.5}, {"distance_Å": 0.2, "r²SCAN": 628.2, "LDA": 626.8, "PBE0": 628.1, "ωB97M-V": 628.5, "Hartree–Fock": 631.9, "MP2": 627.5, "CCSD(T)": 628.5, "ZBL": 645.4, "Kr–C": 658.0, "Molière": 631.6}, {"distance_Å": 0.25, "r²SCAN": 395.7, "LDA": 394.6, "PBE0": 395.7, "ωB97M-V": 396.0, "Hartree–Fock": 399.3, "MP2": 395.1, "CCSD(T)": 396.0, "ZBL": 418.8, "Kr–C": 430.7, "Molière": 415.8}, {"distance_Å": 0.3, "r²SCAN": 257.5, "LDA": 256.5, "PBE0": 257.2, "ωB97M-V": 257.3, "Hartree–Fock": 259.2, "MP2": 256.8, "CCSD(T)": 257.1, "ZBL": 286.2, "Kr–C": 297.8, "Molière": 290.6}, {"distance_Å": 0.35, "r²SCAN": 172.1, "LDA": 171.2, "PBE0": 171.7, "ωB97M-V": 171.9, "Hartree–Fock": 173.7, "MP2": 171.5, "CCSD(T)": 171.7, "ZBL": 203.2, "Kr–C": 214.0, "Molière": 212.2}, {"distance_Å": 0.4, "r²SCAN": 118.0, "LDA": 117.0, "PBE0": 117.5, "ωB97M-V": 117.7, "Hartree–Fock": 119.5, "MP2": 117.3, "CCSD(T)": 117.5, "ZBL": 148.5, "Kr–C": 158.2, "Molière": 160.2}, {"distance_Å": 0.45, "r²SCAN": 82.72, "LDA": 81.67, "PBE0": 82.31, "ωB97M-V": 82.49, "Hartree–Fock": 84.39, "MP2": 82.15, "CCSD(T)": 82.27, "ZBL": 111.1, "Kr–C": 119.6, "Molière": 124.1}, {"distance_Å": 0.5, "r²SCAN": 59.22, "LDA": 58.08, "PBE0": 58.81, "ωB97M-V": 59.0, "Hartree–Fock": 61.01, "MP2": 58.66, "CCSD(T)": 58.78, "ZBL": 84.74, "Kr–C": 92.05, "Molière": 98.1}, {"distance_Å": 0.6, "r²SCAN": 31.76, "LDA": 30.5, "PBE0": 31.42, "ωB97M-V": 31.61, "Hartree–Fock": 33.95, "MP2": 31.18, "CCSD(T)": 31.42, "ZBL": 51.69, "Kr–C": 56.89, "Molière": 64.05}, {"distance_Å": 0.7, "r²SCAN": 17.52, "LDA": 16.2, "PBE0": 17.28, "ωB97M-V": 17.44, "Hartree–Fock": 20.13, "MP2": 16.84, "CCSD(T)": 17.29, "ZBL": 33.11, "Kr–C": 36.76, "Molière": 43.57}, {"distance_Å": 0.8, "r²SCAN": 9.393, "LDA": 8.148, "PBE0": 9.321, "ωB97M-V": 9.444, "Hartree–Fock": 12.44, "MP2": 9.056, "CCSD(T)": 9.339, "ZBL": 22.02, "Kr–C": 24.59, "Molière": 30.48}, {"distance_Å": 0.9, "r²SCAN": 4.431, "LDA": 3.417, "PBE0": 4.809, "ωB97M-V": 4.818, "Hartree–Fock": 7.851, "MP2": 4.524, "CCSD(T)": 4.95, "ZBL": 15.07, "Kr–C": 16.92, "Molière": 21.74}, {"distance_Å": 1.0, "r²SCAN": 1.328, "LDA": 0.462, "PBE0": 1.725, "ωB97M-V": 1.719, "Hartree–Fock": 4.885, "MP2": 1.597, "CCSD(T)": 1.882, "ZBL": 10.56, "Kr–C": 11.91, "Molière": 15.73}, {"distance_Å": 1.1, "r²SCAN": -0.586, "LDA": -1.313, "PBE0": -0.169, "ωB97M-V": -0.187, "Hartree–Fock": 2.708, "MP2": -0.259, "CCSD(T)": 0.129, "ZBL": 7.542, "Kr–C": 8.544, "Molière": 11.51}, {"distance_Å": 1.2, "r²SCAN": -1.722, "LDA": -2.34, "PBE0": -1.3, "ωB97M-V": -1.326, "Hartree–Fock": 1.175, "MP2": -1.383, "CCSD(T)": -0.944, "ZBL": 5.471, "Kr–C": 6.227, "Molière": 8.494}], "closest_approach": {"about": "The turning point of a head-on collision with that energy in the centre-of-mass frame, by interpolating each method's energies.", "values": [{"energy_eV": 1, "distance_Å": {"r²SCAN": 1.014, "LDA": 0.978, "PBE0": 1.033, "ωB97M-V": 1.032, "MP2": 1.027, "CCSD(T)": 1.044, "ZBL": 1.804, "Kr–C": 1.854, "Molière": 1.962}, "formulas'_errors_in_%_of_r²SCAN's_distance": {"ZBL": 77.9, "Kr–C": 82.8, "Molière": 93.5}, "of_the_methods_but_Hartree–Fock": {"spread_in_%_of_r²SCAN's_distance": 6.6, "against_ZBL": "all stop the atoms closer together"}}, {"energy_eV": 3, "distance_Å": {"r²SCAN": 0.94, "LDA": 0.912, "PBE0": 0.953, "ωB97M-V": 0.953, "Hartree–Fock": 1.085, "MP2": 0.947, "CCSD(T)": 0.958, "ZBL": 1.399, "Kr–C": 1.447, "Molière": 1.56}, "formulas'_errors_in_%_of_r²SCAN's_distance": {"ZBL": 48.8, "Kr–C": 53.9, "Molière": 65.9}, "of_the_methods_but_Hartree–Fock": {"spread_in_%_of_r²SCAN's_distance": 4.9, "against_ZBL": "all stop the atoms closer together"}}, {"energy_eV": 10, "distance_Å": {"r²SCAN": 0.791, "LDA": 0.772, "PBE0": 0.789, "ωB97M-V": 0.791, "Hartree–Fock": 0.847, "MP2": 0.784, "CCSD(T)": 0.789, "ZBL": 1.016, "Kr–C": 1.052, "Molière": 1.146}, "formulas'_errors_in_%_of_r²SCAN's_distance": {"ZBL": 28.5, "Kr–C": 33.1, "Molière": 45.0}, "of_the_methods_but_Hartree–Fock": {"spread_in_%_of_r²SCAN's_distance": 2.4, "against_ZBL": "all stop the atoms closer together"}}, {"energy_eV": 30, "distance_Å": {"r²SCAN": 0.61, "LDA": 0.603, "PBE0": 0.608, "ωB97M-V": 0.609, "Hartree–Fock": 0.623, "MP2": 0.606, "CCSD(T)": 0.608, "ZBL": 0.723, "Kr–C": 0.75, "Molière": 0.805}, "formulas'_errors_in_%_of_r²SCAN's_distance": {"ZBL": 18.7, "Kr–C": 23.0, "Molière": 32.0}, "of_the_methods_but_Hartree–Fock": {"spread_in_%_of_r²SCAN's_distance": 1.1, "against_ZBL": "all stop the atoms closer together"}}, {"energy_eV": 100, "distance_Å": {"r²SCAN": 0.4229, "LDA": 0.4215, "PBE0": 0.4223, "ωB97M-V": 0.4226, "Hartree–Fock": 0.4252, "MP2": 0.4221, "CCSD(T)": 0.4223, "ZBL": 0.469, "Kr–C": 0.4838, "Molière": 0.4958}, "formulas'_errors_in_%_of_r²SCAN's_distance": {"ZBL": 10.9, "Kr–C": 14.4, "Molière": 17.2}, "of_the_methods_but_Hartree–Fock": {"spread_in_%_of_r²SCAN's_distance": 0.3, "against_ZBL": "all stop the atoms closer together"}}, {"energy_eV": 300, "distance_Å": {"r²SCAN": 0.2818, "LDA": 0.2814, "PBE0": 0.2817, "ωB97M-V": 0.2818, "Hartree–Fock": 0.2827, "MP2": 0.2816, "CCSD(T)": 0.2818, "ZBL": 0.2935, "Kr–C": 0.2989, "Molière": 0.2953}, "formulas'_errors_in_%_of_r²SCAN's_distance": {"ZBL": 4.2, "Kr–C": 6.1, "Molière": 4.8}, "of_the_methods_but_Hartree–Fock": {"spread_in_%_of_r²SCAN's_distance": 0.1, "against_ZBL": "all stop the atoms closer together"}}, {"energy_eV": 1000, "distance_Å": {"r²SCAN": 0.1547, "LDA": 0.1545, "PBE0": 0.1547, "ωB97M-V": 0.1547, "Hartree–Fock": 0.155, "MP2": 0.1546, "CCSD(T)": 0.1547, "ZBL": 0.1566, "Kr–C": 0.158, "Molière": 0.1541}, "formulas'_errors_in_%_of_r²SCAN's_distance": {"ZBL": 1.3, "Kr–C": 2.2, "Molière": -0.4}, "of_the_methods_but_Hartree–Fock": {"spread_in_%_of_r²SCAN's_distance": 0.1, "against_ZBL": "all stop the atoms closer together"}}, {"energy_eV": 3000, "distance_Å": {"r²SCAN": 0.0766, "LDA": 0.0766, "PBE0": 0.0766, "ωB97M-V": 0.0766, "Hartree–Fock": 0.0767, "MP2": 0.0766, "CCSD(T)": 0.0766, "ZBL": 0.0777, "Kr–C": 0.0786, "Molière": 0.076}, "formulas'_errors_in_%_of_r²SCAN's_distance": {"ZBL": 1.4, "Kr–C": 2.7, "Molière": -0.8}, "of_the_methods_but_Hartree–Fock": {"spread_in_%_of_r²SCAN's_distance": 0.0, "against_ZBL": "all stop the atoms closer together"}}]}, "momentum_transfer_cross_section": {"about": "The classical scattering integral of 1 − cos θ over the impact area, at that energy in the centre-of-mass frame, by our own quadrature. A calculated curve counts only where it's positive, so the pair's attraction is left out. The nuclear stopping is the energy that the moving atom loses to one at rest, integrated over the impact area, and so is that area times half its loss in a head-on collision. It's for the elements' mean masses, and leaves out electronic stopping.", "values": [{"energy_eV": 100, "area_Å²": {"r²SCAN": 0.729, "LDA": 0.721, "PBE0": 0.725, "ωB97M-V": 0.727, "MP2": 0.724, "CCSD(T)": 0.724, "ZBL": 0.937, "Kr–C": 1.0, "Molière": 1.1}, "formulas'_errors_in_%_of_r²SCAN's_area": {"ZBL": 28.5, "Kr–C": 37.5, "Molière": 51.4}, "nuclear_stopping": {"H on Co": {"energy_in_the_laboratory_eV": 102, "eV_Å²": {"r²SCAN": 2.45, "ZBL": 3.15}}, "Co on H": {"energy_in_the_laboratory_eV": 5947, "eV_Å²": {"r²SCAN": 143.0, "ZBL": 184.0}}}}, {"energy_eV": 300, "area_Å²": {"r²SCAN": 0.345, "LDA": 0.344, "PBE0": 0.344, "ωB97M-V": 0.344, "MP2": 0.344, "CCSD(T)": 0.344, "ZBL": 0.395, "Kr–C": 0.416, "Molière": 0.422}, "formulas'_errors_in_%_of_r²SCAN's_area": {"ZBL": 14.6, "Kr–C": 20.6, "Molière": 22.3}, "nuclear_stopping": {"H on Co": {"energy_in_the_laboratory_eV": 305, "eV_Å²": {"r²SCAN": 3.48, "ZBL": 3.99}}, "Co on H": {"energy_in_the_laboratory_eV": 17840, "eV_Å²": {"r²SCAN": 203.0, "ZBL": 233.0}}}}, {"energy_eV": 1000, "area_Å²": {"r²SCAN": 0.122, "LDA": 0.122, "PBE0": 0.122, "ωB97M-V": 0.122, "MP2": 0.122, "CCSD(T)": 0.122, "ZBL": 0.128, "Kr–C": 0.131, "Molière": 0.126}, "formulas'_errors_in_%_of_r²SCAN's_area": {"ZBL": 4.4, "Kr–C": 7.2, "Molière": 3.4}, "nuclear_stopping": {"H on Co": {"energy_in_the_laboratory_eV": 1017, "eV_Å²": {"r²SCAN": 4.11, "ZBL": 4.29}}, "Co on H": {"energy_in_the_laboratory_eV": 59465, "eV_Å²": {"r²SCAN": 240.0, "ZBL": 251.0}}}}, {"energy_eV": 3000, "area_Å²": {"r²SCAN": 0.0358, "LDA": 0.0357, "PBE0": 0.0358, "ωB97M-V": 0.0358, "MP2": 0.0357, "CCSD(T)": 0.0358, "ZBL": 0.0368, "Kr–C": 0.0376, "Molière": 0.0356}, "formulas'_errors_in_%_of_r²SCAN's_area": {"ZBL": 2.9, "Kr–C": 5.2, "Molière": -0.5}, "nuclear_stopping": {"H on Co": {"energy_in_the_laboratory_eV": 3051, "eV_Å²": {"r²SCAN": 3.61, "ZBL": 3.71}}, "Co on H": {"energy_in_the_laboratory_eV": 178396, "eV_Å²": {"r²SCAN": 211.0, "ZBL": 217.0}}}}]}, "electronic_states": {"about": "In r²SCAN. The screening is the energy as a share of the bare nuclei's repulsion. The spin is the excess of electrons with one spin over those with the other, or 2S. Where S² is well over S(S + 1), the determinant mixes several spin states, and its spin needn't be the true ground state's. Other methods' spins are given where their lowest configuration's differs. A dipole is positive if the second atom's end is. The next configuration's energy is over the lowest's, and is given only where one that was run lies within 1 eV. It has to differ in its numbers of σ, π, δ or φ electrons, or of doubly filled orbitals.", "values": [{"distance_Å": 0.05, "screening": 0.694, "electrons": "13 σ, 12 π, 3 δ", "spin": 2, "S²": 2.0, "highest_filled_level_eV": -4.14, "dipole_D": 0.3, "next_configuration_eV": 0.37, "starts_tried": 15}, {"distance_Å": 0.07, "screening": 0.614, "electrons": "13 σ, 12 π, 3 δ", "spin": 2, "S²": 2.0, "highest_filled_level_eV": -4.32, "dipole_D": 0.39, "next_configuration_eV": 0.67, "starts_tried": 19}, {"distance_Å": 0.1, "screening": 0.519, "electrons": "13 σ, 12 π, 3 δ", "spin": 2, "S²": 2.0, "highest_filled_level_eV": -4.23, "dipole_D": 0.37, "starts_tried": 20}, {"distance_Å": 0.125, "screening": 0.458, "electrons": "13 σ, 12 π, 3 δ", "spin": 2, "S²": 2.0, "highest_filled_level_eV": -3.91, "dipole_D": 0.34, "starts_tried": 17}, {"distance_Å": 0.15, "screening": 0.407, "electrons": "13 σ, 12 π, 3 δ", "spin": 2, "S²": 2.0, "highest_filled_level_eV": -3.65, "dipole_D": 0.34, "starts_tried": 18}, {"distance_Å": 0.2, "screening": 0.323, "electrons": "13 σ, 12 π, 3 δ", "spin": 2, "S²": 2.0, "highest_filled_level_eV": -3.33, "dipole_D": 0.38, "starts_tried": 18}, {"distance_Å": 0.25, "screening": 0.254, "electrons": "13 σ, 12 π, 3 δ", "spin": 2, "S²": 2.0, "highest_filled_level_eV": -3.2, "dipole_D": 0.45, "starts_tried": 20}, {"distance_Å": 0.3, "screening": 0.199, "electrons": "13 σ, 12 π, 3 δ", "spin": 2, "S²": 2.0, "highest_filled_level_eV": -3.14, "dipole_D": 0.53, "next_configuration_eV": 0.13, "starts_tried": 22}, {"distance_Å": 0.35, "screening": 0.155, "electrons": "13 σ, 12 π, 3 δ", "spin": 2, "S²": 2.0, "highest_filled_level_eV": -3.11, "dipole_D": 0.62, "next_configuration_eV": 0.03, "starts_tried": 21}, {"distance_Å": 0.4, "screening": 0.121, "electrons": "14 σ, 12 π, 2 δ", "spin": 2, "S²": 2.01, "highest_filled_level_eV": -5.46, "dipole_D": 0.87, "next_configuration_eV": 0.06, "starts_tried": 18}, {"distance_Å": 0.45, "screening": 0.0957, "electrons": "14 σ, 12 π, 2 δ", "spin": 2, "S²": 2.01, "highest_filled_level_eV": -5.51, "dipole_D": 0.95, "next_configuration_eV": 0.15, "starts_tried": 17}, {"distance_Å": 0.5, "screening": 0.0762, "electrons": "14 σ, 12 π, 2 δ", "spin": 2, "S²": 2.01, "highest_filled_level_eV": -5.53, "dipole_D": 1.02, "next_configuration_eV": 0.2, "starts_tried": 17}, {"distance_Å": 0.6, "screening": 0.049, "electrons": "14 σ, 12 π, 2 δ", "spin": 2, "S²": 2.01, "highest_filled_level_eV": -5.5, "dipole_D": 1.15, "next_configuration_eV": 0.21, "starts_tried": 17}, {"distance_Å": 0.7, "screening": 0.0315, "electrons": "14 σ, 12 π, 2 δ", "spin": 2, "S²": 2.01, "highest_filled_level_eV": -5.38, "dipole_D": 1.22, "next_configuration_eV": 0.1, "starts_tried": 18}, {"distance_Å": 0.8, "screening": 0.0193, "electrons": "13 σ, 12 π, 3 δ", "spin": 2, "S²": 2.01, "highest_filled_level_eV": -3.49, "dipole_D": 1.24, "next_configuration_eV": 0.07, "starts_tried": 19}, {"distance_Å": 0.9, "screening": 0.0103, "electrons": "13 σ, 12 π, 3 δ", "spin": 2, "S²": 2.01, "highest_filled_level_eV": -3.63, "dipole_D": 1.42, "next_configuration_eV": 0.02, "starts_tried": 23}, {"distance_Å": 1.0, "screening": 0.00342, "electrons": "14 σ, 11 π, 3 δ", "spin": 2, "S²": 2.01, "highest_filled_level_eV": -5.1, "dipole_D": 1.79, "next_configuration_eV": 0.05, "starts_tried": 23}, {"distance_Å": 1.1, "screening": -0.00166, "electrons": "14 σ, 11 π, 3 δ", "spin": 2, "S²": 2.01, "highest_filled_level_eV": -4.97, "dipole_D": 1.93, "next_configuration_eV": 0.1, "starts_tried": 24}, {"distance_Å": 1.2, "screening": -0.00532, "electrons": "14 σ, 11 π, 3 δ", "spin": 2, "S²": 2.01, "highest_filled_level_eV": -4.84, "dipole_D": 2.07, "next_configuration_eV": 0.13, "starts_tried": 23}]}, "convergence_with_the_basis": [{"distance_Å": 0.07, "r²SCAN_eV": {"double_zeta": 3413.7, "triple_zeta": 3412.7, "quadruple_zeta": 3412.6}, "triple_over_quadruple_in_%": 0.0}, {"distance_Å": 0.3, "r²SCAN_eV": {"double_zeta": 258.1, "triple_zeta": 257.5, "quadruple_zeta": 257.4}, "triple_over_quadruple_in_%": 0.0}, {"distance_Å": 0.6, "r²SCAN_eV": {"double_zeta": 31.94, "triple_zeta": 31.76, "quadruple_zeta": 31.72}, "triple_over_quadruple_in_%": 0.2}, {"distance_Å": 0.9, "r²SCAN_eV": {"double_zeta": 4.51, "triple_zeta": 4.431, "quadruple_zeta": 4.417}, "triple_over_quadruple_in_%": 0.3}], "against_VASP": {"about": "How close VASP's PAW files can come. These are other runs than those above: r²SCAN without spin and with Fermi smearing of 0.3 eV, for the pair and its atoms, so that both codes treat spin and occupations alike. The values are free energies. VASP had its PBE-made files, a cubic box of 11 Å and the stated cutoff. Its error is against PySCF with all electrons, and includes those of its frozen cores, its overlapping spheres, its cutoff and its box, and that of PySCF's basis. The box's reached 3.5% in tests with Cs, at 3 eV. VASP's error is given as a percentage only where the all-electron repulsion is over 3 eV. A null is a run that didn't converge or finish, as VASP's may not where its spheres overlap far.", "values": [{"distance_Å": 0.35, "all_electrons_eV": 170.0, "VASP_eV": {"H and Co at 400 eV": 152.2, "H and Co_pv at 400 eV": 227.9, "H_h_GW and Co_sv_GW at 900 eV": 225.0}, "error_in_%": {"H and Co at 400 eV": -10.4, "H and Co_pv at 400 eV": 34.1, "H_h_GW and Co_sv_GW at 900 eV": 32.4}}, {"distance_Å": 0.4, "all_electrons_eV": 115.8, "VASP_eV": {"H and Co at 400 eV": 113.4, "H and Co_pv at 400 eV": 165.1, "H_h_GW and Co_sv_GW at 900 eV": 158.0}, "error_in_%": {"H and Co at 400 eV": -2.1, "H and Co_pv at 400 eV": 42.6, "H_h_GW and Co_sv_GW at 900 eV": 36.4}}, {"distance_Å": 0.45, "all_electrons_eV": 80.63, "VASP_eV": {"H and Co at 400 eV": 84.82, "H and Co_pv at 400 eV": 120.1, "H_h_GW and Co_sv_GW at 900 eV": 111.1}, "error_in_%": {"H and Co at 400 eV": 5.2, "H and Co_pv at 400 eV": 48.9, "H_h_GW and Co_sv_GW at 900 eV": 37.8}}, {"distance_Å": 0.5, "all_electrons_eV": 57.17, "VASP_eV": {"H and Co at 400 eV": 63.51, "H and Co_pv at 400 eV": 87.3, "H_h_GW and Co_sv_GW at 900 eV": 78.08}, "error_in_%": {"H and Co at 400 eV": 11.1, "H and Co_pv at 400 eV": 52.7, "H_h_GW and Co_sv_GW at 900 eV": 36.6}}, {"distance_Å": 0.6, "all_electrons_eV": 29.75, "VASP_eV": {"H and Co at 400 eV": 35.21, "H and Co_pv at 400 eV": 45.54, "H_h_GW and Co_sv_GW at 900 eV": 38.19}, "error_in_%": {"H and Co at 400 eV": 18.3, "H and Co_pv at 400 eV": 53.0, "H_h_GW and Co_sv_GW at 900 eV": 28.4}}, {"distance_Å": 0.7, "all_electrons_eV": 15.49, "VASP_eV": {"H and Co at 400 eV": 18.73, "H and Co_pv at 400 eV": 22.77, "H_h_GW and Co_sv_GW at 900 eV": 18.23}, "error_in_%": {"H and Co at 400 eV": 21.0, "H and Co_pv at 400 eV": 47.0, "H_h_GW and Co_sv_GW at 900 eV": 17.7}}, {"distance_Å": 0.8, "all_electrons_eV": 7.39, "VASP_eV": {"H and Co at 400 eV": 9.036, "H and Co_pv at 400 eV": 10.37, "H_h_GW and Co_sv_GW at 900 eV": 8.076}, "error_in_%": {"H and Co at 400 eV": 22.3, "H and Co_pv at 400 eV": 40.3, "H_h_GW and Co_sv_GW at 900 eV": 9.3}}, {"distance_Å": 0.9, "all_electrons_eV": 2.542, "VASP_eV": {"H and Co at 400 eV": 3.3, "H and Co_pv at 400 eV": 3.65, "H_h_GW and Co_sv_GW at 900 eV": 2.666}}, {"distance_Å": 1.0, "all_electrons_eV": -0.411, "VASP_eV": {"H and Co at 400 eV": -0.076, "H and Co_pv at 400 eV": -0.01, "H_h_GW and Co_sv_GW at 900 eV": -0.384}}, {"distance_Å": 1.1, "all_electrons_eV": -2.188, "VASP_eV": {"H and Co at 400 eV": -2.037, "H and Co_pv at 400 eV": -2.019, "H_h_GW and Co_sv_GW at 900 eV": -2.167}}, {"distance_Å": 1.2, "all_electrons_eV": -3.215, "VASP_eV": {"H and Co at 400 eV": -3.138, "H and Co_pv at 400 eV": -3.129, "H_h_GW and Co_sv_GW at 900 eV": -3.196}}, {"distance_Å": 1.3, "all_electrons_eV": -3.759, "VASP_eV": {"H and Co at 400 eV": -3.713, "H and Co_pv at 400 eV": -3.702, "H_h_GW and Co_sv_GW at 900 eV": -3.741}}, {"distance_Å": 1.4, "all_electrons_eV": -3.989, "VASP_eV": {"H and Co at 400 eV": -3.956, "H and Co_pv at 400 eV": -3.951, "H_h_GW and Co_sv_GW at 900 eV": -3.972}}]}, "notes_on_the_results": {"doubts": ["At 1.1 Å a coupled-cluster amplitude is over 0.25, so one determinant describes the pair poorly, and MP2 and CCSD(T) are less sure there."]}, "run_times": ["a free atom's levels in PySCF, in r²SCAN and then Hartree–Fock, to choose its frozen core, 2 runs (1 atoms): 2 to 7 s each on 16 vCPUs (AMD EPYC).", "all-electron runs of a free atom in PySCF: a search of its configurations in r²SCAN, and then LDA, PBE0, ωB97M-V, Hartree–Fock, MP2 and CCSD(T), 2 runs (1 atoms): 9 to 323 s each on 16 vCPUs (AMD EPYC).", "all-electron runs of the pair at each distance in PySCF: a search of its configurations in r²SCAN, and then LDA, PBE0, ωB97M-V, Hartree–Fock, MP2 and CCSD(T) (2 atoms): 1,407 s on 16 vCPUs (AMD EPYC).", "a search of the pair's configurations, in all-electron Hartree–Fock in PySCF (2 atoms): 148 s on 16 vCPUs (AMD EPYC).", "all-electron runs of a free atom in PySCF, from each high-spin filling of its s and d orbitals: r²SCAN, LDA, PBE0, ωB97M-V, Hartree–Fock, MP2 and CCSD(T) (1 atoms): 231 s on 16 vCPUs (AMD EPYC).", "all-electron r²SCAN single points without spin in PySCF, of the pair and its atoms (2 atoms): 29 s on 16 vCPUs (AMD EPYC)."]}